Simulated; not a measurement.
{"formula": "Cs4TlBr5", "space_group": "I4", "property": "electric field gradients and quadrupole couplings", "method": {"name": "r²SCAN+rVV10", "program": "dft", "known_error": "In our tests on 74 crystals, 83 quadrupole couplings of various elements lay typically 10% from the measured ones, and within 25% four times in five, though small ones can be far off."}, "notes": ["The gradients are for atoms at rest. Vzz is the tensor's principal value of largest size. A coupling is the size of eQVzz/h, for the isotope's tabulated quadrupole moment Q (Stone, IAEA, INDC(NDS)-0833, 2021). A site's number counts its element's sites in the structure's order.", "Spin–orbit coupling is left out, which can move the gradients at and beside Tl. In our tests it moved some heavy elements' by next to nothing, and Bi's in Bi₂Se₃ by over half.", "We haven't compared a gradient at Tl with measurement, so the known error doesn't cover it.", "The remaining notes are on the crystal's structure and ground state.", "Without spin–orbit coupling, the gap in r²SCAN+rVV10 of a halide of Tl or Pb is typically about 10% too narrow.", "With spin–orbit coupling a gap in r²SCAN+rVV10 is usually too narrow, so it needn't be nearer the real one than the gap without."], "caution": "Some of these results are doubtful; see the notes after them.", "values": {"sites": {"Cs": {"Vzz_1e21_V_per_m2": -2.07, "asymmetry": 0.92, "isotope": "133Cs", "quadrupole_coupling_size_MHz": 0.172, "highest_NQR_line_MHz": 0.033}, "Tl": {"Vzz_1e21_V_per_m2": -0.056, "asymmetry": 0.0}, "Br1": {"Vzz_1e21_V_per_m2": 7.82, "asymmetry": 0.0, "Vzz_axis": "along c (towards a neighbouring Tl)", "isotope": "79Br", "quadrupole_coupling_size_MHz": 58.4, "highest_NQR_line_MHz": 29.2}, "Br2": {"Vzz_1e21_V_per_m2": 3.7, "asymmetry": 0.04, "Vzz_axis": "at right angles to c (along its bonds to Cs and Tl)", "isotope": "79Br", "quadrupole_coupling_size_MHz": 27.6, "highest_NQR_line_MHz": 13.8}}}, "structure": {"cell": {"a": 11.192, "c": 7.144}, "sites": [["Cs", "8c", 0.0954, 0.299, 0], ["Tl", "2a", 0, 0, 0.5017], ["Br", "2a", 0, 0, 0.0569], ["Br", "8c", 0.0954, 0.2854, 0.5001]], "relaxed_in": "r²SCAN+rVV10", "starting_structure": "a calculated one from the Alexandria database"}, "ground_state": {"method": "r²SCAN+rVV10", "program": "dft", "energy_above_hull_meV_per_atom": 48, "magnetic_order": "none"}, "notes_on_the_results": {"notes": ["By Löwdin's projections, Br1's p orbital along the axis of Vzz holds 1.77 electrons, and the two across it 1.82 each on average; Br2's p orbital along the axis of Vzz holds 1.79 electrons, and the two across it 1.82 each on average. These counts move charge from anions to cations, so they compare only between sites with like neighbours, and to about 0.03 electron. In our tests an imbalance of under 0.2 electron followed the gradient poorly.", "Where the asymmetry is near 1, Vzz's sign and axis say little."]}, "run_times": {"this_property": ["r²SCAN+rVV10 single point with electric field gradients (10 atoms, 96 k-points): 39 s on 4 vCPUs (Intel Xeon).", "r²SCAN+rVV10 single point (10 atoms, 96 k-points): 50 s on 4 vCPUs (Intel Xeon).", "Together these used 5.9 vCPU-minutes."]}}